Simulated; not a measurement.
{"formula": "FeNbMoO6", "space_group": "P4_2nm", "property": "band gap and magnetic moments under pressure", "method": {"name": "r²SCAN+U (U = 2.5 eV on Fe and 2.7 eV on Mo), from cells of slightly less and more volume with the shape and atoms relaxed, at 0 K", "program": "dft", "known_error": "In our tests of r²SCAN on nine mostly stiff crystals without moments, the gap's dE/d ln V was on average 1.0 eV from the measured one and its dE/dP 7 meV per GPa, though a soft crystal's error per GPa can be many times that, and those tests say nothing of a magnet's slopes."}, "notes": ["The remaining notes are on the crystal's structure and ground state.", "The gap in r²SCAN+U may be too narrow, but a U on Mo or W can also open a gap in a crystal that is really a metal.", "r²SCAN+U can choose the wrong magnetic order, or give one to a crystal that really has none."], "caution": "Some of these results are doubtful; see the notes after them.", "structure": {"cell": {"a": 4.683, "c": 9.362}, "sites": [["Fe", "2a", 0, 0, 0], ["Nb", "2a", 0, 0, 0.3382], ["Mo", "2a", 0, 0, 0.6652], ["O", "4c", 0.1934, 0.1934, 0.497], ["O", "4c", 0.2077, 0.2077, 0.8201], ["O", "4c", 0.2151, 0.2151, 0.1766]], "relaxed_in": "r²SCAN+U (U = 2.5 eV on Fe and 2.7 eV on Mo)", "starting_structure": "a calculated one from the Alexandria database"}, "values": {"gap_slope_with_pressure_meV_per_GPa": -17.6, "gap_slope_with_log_volume_eV": 3.48, "least_direct_gap_slope_with_log_volume_eV": 3.46, "log_moment_slope_with_log_volume": 0.22, "hydrostatic_bulk_modulus_GPa": 198}, "ground_state": {"method": "r²SCAN+U", "program": "dft", "energy_above_hull_meV_per_atom": 56, "band_gap_eV": 0.94, "magnetic_order": "antiferromagnetic"}, "notes_on_the_results": {"notes": ["With 2% less and more volume (steps of 0.02 in ln V), and the shape and atoms relaxed, in the same magnetic order, the pressure changes by +4.14 and −3.78 GPa, which is a bulk modulus of 198 GPa. Each 1% of volume changes a by 0.34% and c by 0.33%.", "The r²SCAN+U gap changes by −66 meV when squeezed and by +73 meV when stretched, so dE/d ln V is 3.48 eV and dE/dP is −17.6 meV per GPa.", "The gap stays direct, so the least direct gap has nearly the same slope.", "The integral of the spin density's size, which is 0.56 μB per atom, changes by −0.44% when squeezed and by +0.44% when stretched, so d ln m/d ln V is 0.22.", "Its elastic constants didn't settle whether the structure is mechanically stable, and these results are for it with its symmetry kept."]}, "run_times": {"this_property": ["r²SCAN+U relaxation in a fixed cell, 5 runs (36 atoms, 100 k-points, spin-polarised): from 54 s (2 steps) to 2.2 min (6 steps) on 16 vCPUs (AMD EPYC), summing to 7.2 min.", "r²SCAN+U single point with band energies, 3 runs (36 atoms, 100 k-points, bands at 35 k-points, spin-polarised): 49 to 59 s each on 16 vCPUs (AMD EPYC), summing to 2.6 min.", "Together these used 2.6 vCPU-hours."]}}